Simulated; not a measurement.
{"formula": "Ba2ZnBi2", "space_group": "Ibam", "property": "point defect", "of": {"defect": "V on Zn's site"}, "method": {"name": "HSE06 supercell at one k-point, with the atoms held where r²SCAN+rVV10 left them after a search in PBEsol, and corrected for its size", "program": "VASP 6.6.1, with our DFT code for the band gap and the permittivities, and pydefect 0.10.1 for the correction", "known_error": "Twelve levels of V to Ni in five semiconductors, none an oxide or halide, lay 0.2 eV too near the valence band on average and up to 0.75."}, "notes": ["Charges from +3 to −3 were calculated, in a supercell of 50 atoms whose images lie 13.4 Å apart. There, at one mean-value k-point, away from Γ, VASP relaxed 36 defect structures with PBEsol, and then, with r²SCAN+rVV10, the best at each charge that the defect held. A relaxation stops, often at its first step in the second functional, once it is predicted to gain under 4 meV more in the first or 8 meV in the second, and that gain is counted. One that runs out of steps may have up to 50 meV left. The size correction (after Kumagai and Oba) uses a static permittivity of 17 to 26 by axis.", "Where V has a partly filled d or f shell, its levels are less sure, since its structures and spins come from semilocal functionals, and a hybrid too can misplace such a shell.", "Only the nearest neighbours are listed, so longer bonds may be left out.", "The remaining notes are on the crystal's structure and ground state.", "Without spin–orbit coupling, the gap in r²SCAN+rVV10 of a compound of Pb, Bi or Po can be far wider than the real one, as it is in PbTe and Bi₂Te₃.", "With spin–orbit coupling a gap in r²SCAN+rVV10 is usually too narrow, so it needn't be nearer the real one than the gap without."], "caution": "Some of these results are doubtful; see the notes after them.", "values": {"host_band_gap_eV": 0.55, "stable_charges": [1, 0], "transition_levels": [{"charges": "+1/0", "above_valence_band_eV": 0.11, "below_conduction_band_eV": 0.44}]}, "structure": {"cell": {"a": 7.299, "b": 14.372, "c": 7.096}, "sites": [["Ba", "8j", 0.207, 0.3647, 0], ["Zn", "4a", 0, 0, 0.25], ["Bi", "8j", 0.2088, 0.1129, 0]], "relaxed_in": "r²SCAN+rVV10", "starting_structure": "a measured one from the Crystallography Open Database"}, "ground_state": {"method": "r²SCAN+rVV10", "program": "our DFT code", "energy_above_hull_meV_per_atom": 0, "magnetic_order": "none"}, "notes_on_the_results": {"notes": ["VASP then ran HSE06 on five of the defect's structures and on the perfect cell, with the atoms held. Those are the states that were stable in r²SCAN or might become so, with any other spin that lay lowest in PBEsol but that neither of the two could hold, and the hybrid hasn't tested any other charge. The valence-band top is the perfect cell's highest level, moved by r²SCAN's step from its k-point to the true top, and the gap of 0.6 eV is HSE06's by our DFT code. Spin–orbit coupling is left out, and may narrow that gap by up to about 1 eV.", "As the Fermi level rises through the gap, the defect's charge goes from +1 to 0. (+1/0) lies 0.11 eV above the valence-band top and 0.44 eV below the conduction-band bottom. No negative state was found to be stable in the gap (though the crossing (0/−1) lies only 0.20 eV inside the conduction band).", "Counting from the valence-band top, the study from r²SCAN+rVV10's energies, in the same gap, has (+1/0) at 0.28 eV.", "At a charge of +1, with two unpaired electrons and 80% of the atoms' spin on one V, it has 4 Bi at 2.81 Å and 4 Ba at 3.56 Å, where Zn had 4 Bi at 2.85 Å and 4 Ba at 3.39 Å. At a charge of 0, with three unpaired electrons and 91% of the atoms' spin on one V, it has 4 Bi at 2.85 to 2.92 Å, 1 Zn at 3.38 Å and 4 Ba at 3.46 to 3.53 Å, where Zn had 4 Bi at 2.85 Å, 4 Ba at 3.39 Å and 1 Zn at 3.55 Å.", "In HSE06 some of the charge is in a band at a charge of −3, so that state is left out.", "The level (+1/0) lies so near the valence-band top that the charge +1 may not be stable.", "The remaining notes are on the crystal's structure and ground state.", "Spin–orbit coupling takes the ground state's density of states at the Fermi level from 0.00 to 0.07 per eV per atom."]}, "run_times": {"this_property": ["Our DFT code, r²SCAN single point, 2 runs (10 atoms): 9 s (32 k-points) and 12 s (120 k-points) on 4 vCPUs (AMD EPYC).", "Our DFT code, r²SCAN single point with band energies (10 atoms, 72 k-points, bands at 80 k-points): 10 s on 16 vCPUs (AMD EPYC).", "Our DFT code, r²SCAN single point with band energies (10 atoms, 72 k-points, bands at 22 k-points): 17 s on 4 vCPUs (AMD EPYC).", "Our DFT code, HSE06 single point with band energies (10 atoms, 48 k-points, bands at 2 k-points): 96 s on 16 vCPUs (Intel Xeon).", "Our DFT code, r²SCAN single point with band energies (10 atoms, 48 k-points, bands at 4 k-points): 13 s on 4 vCPUs (Intel Xeon Platinum 8488C).", "Our DFT code, r²SCAN DFPT Γ-point phonons, permittivity and Born charges with their ground state (10 atoms, 120 k-points, 7×7×7 k-mesh for the density and further k-points of its own for the field's response): 11 s on one H100 GPU.", "pydefect, finite-size charge corrections, 43 runs: 2 to 5 s each on 4 vCPUs, summing to 1.8 min.", "Its runs, timed or not, include those on the perfect crystal, and the semilocal search for the defect's structures."]}}